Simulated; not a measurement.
{"formula": "ZrTi7N8", "space_group": "Fm-3m", "property": "dilute substitutional solute", "of": {"solute": "Cu"}, "method": {"name": "r²SCAN supercell, relaxed in a fixed cell and corrected for its strain", "program": "dft", "known_error": "In pure non-magnetic metals, plain r²SCAN missed 22 measured heats of solution by 0.13 eV on average and up to 0.5, 32 changes of volume by 0.6 Å³ and up to 3.8, with transition metals' the worst, and 18 bindings with a vacancy by 0.07 eV and up to 0.2, and all three heats at saturation were 0.3 to 0.7 eV too high; no compound was checked."}, "notes": ["One atom of Cu took the place of one of Zr or Ti or N in a supercell of 96 atoms that repeats every 10.5 Å, and the atoms were relaxed in the fixed cell. Each of five unlike sites was calculated.", "No site between the atoms was calculated. Each relaxation kept its starting symmetry, so a lower form with less would have been missed. Zero-point motion and the entropy of vibrations are left out.", "An element's sites are numbered in the order in which the structure lists them."], "values": {"replaces": "Zr", "heat_of_solution_from_its_element_eV": 1.16, "chemical_potential_of_the_replaced_atom_for_that_heat_from_its_element_eV": -2.88, "heat_of_solution_at_saturation_eV": 1.16, "change_of_volume_Å3_per_solute_atom": -4.7}, "structure": {"cell": {"a": 8.569}, "sites": [["Zr", "4a", 0, 0, 0], ["Ti", "4b", 0.5, 0.5, 0.5], ["Ti", "24d", 0, 0.25, 0.25], ["N", "8c", 0.25, 0.25, 0.25], ["N", "24e", 0.2561, 0, 0]], "relaxed_in": "r²SCAN", "starting_structure": "an ordered model of a disordered alloy, made by putting other elements into a structure from the Materials Project or the Crystallography Open Database and relaxing it with the learned potential PET-OMat"}, "ground_state": {"method": "r²SCAN", "program": "dft", "energy_above_hull_meV_per_atom": 33, "magnetic_order": "none"}, "notes_on_the_results": {"notes": ["Its heat of solution on Zr is 1.16 eV, counted from fcc Cu (space group Fm-3m). That is for the growth of the host that favours the solute most, with a chemical potential, counted from the element at 0 K, of −2.88 eV for Zr, in equilibrium with N₂ gas at 1000 K and 1 bar and solid TiN from the Materials Project. It would be 1.45 eV on Ti2, 2.34 eV on Ti1, 2.77 eV on N1 and 3.58 eV on N2, in the growth that favours each. So those differences aren't site preferences. In a growth in which the host is poorest in Zr, the Cu prefers the site of Zr to that of Ti2 by 0.30 eV. In a growth in which the host is poorest in Ti, the Cu prefers the site of Zr to that of Ti2 by 0.30 eV. In a growth in which the host is poorest in N, the Cu prefers the site of N1 to that of Zr by 0.27 eV. None of the compounds of Cu that were calculated would form first in that growth, so the heat at saturation is the same. The higher that is, the less dissolves. The host lies 33 meV per atom above its competing phases, which set the chemical potentials. Its own atoms' are on average that much higher, and one element's may be several times that, which would shift the heats.", "Relaxing moves the nearest atoms: 6 N by under 0.01 Å on average. By the cell's stress and the host's bulk modulus, each atom of Cu would shrink the crystal by 4.7 Å³, or 48% of a mean atom's volume. For the fixed cell's strain, 0.01 eV has been taken off its energy there. The Cu has next to no moment."]}, "run_times": {"this_property": ["Choice of a supercell: 2 s on 16 vCPUs (AMD EPYC).", "r²SCAN single point, 3 runs (16 atoms, 1,080 k-points): 44 s to 2.0 min each on 4 vCPUs (Intel Xeon), summing to 3.6 min.", "r²SCAN single point, 10 runs (96 atoms): from 73 s (3×3×3 k-mesh, spin-polarised) to 6.0 min (180 k-points) on 16 vCPUs (AMD EPYC), summing to 31 min.", "r²SCAN relaxation in a fixed cell, 10 runs (96 atoms, 3×3×3 k-mesh): from 48 s (4 steps) to 2.3 min (7 steps) on 16 vCPUs (AMD EPYC), summing to 14 min.", "Together these used 12 vCPU-hours.", "Its runs, timed or not, include those on the perfect crystal, but not any shared ones behind its elements' energies and its competing phases."]}}